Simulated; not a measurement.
{"property": "formation energy and charge levels of a defect in a 2D semiconductor or insulator", "host": "monolayer WS₂ (2H) under 4% biaxial tension", "formula": "WS2", "defect": "an adatom of Au", "symbol": "Au_ad", "series": ["Adatoms on monolayer WS₂ under 4% biaxial tension, with what is put in changing", "Au_ad in monolayer WS₂, with the biaxial strain changing"], "method": "Plane-wave PAW DFT in our DFT code, on a free-standing monolayer that repeats only in its plane, with no symmetry and no vibrations. r²SCAN+rVV10 made 80 rough relaxations in a cell of 48 sites at one k-point, from different sites, remade bonds, random moves and net spins, and from the lowest neutral shapes among 120 relaxations in the learned potential PET-MAD and in another. r²SCAN+rVV10 relaxed the lowest few at each charge in the main cell of 108 sites at Γ, and HSE06, which has no dispersion here, relaxed the lowest few of those, and each charge's shape at the next. r²SCAN+rVV10 also tried HSE06's lowest. rev-vdW-DF2 relaxed only r²SCAN+rVV10's lowest, or failing that HSE06's. Each of these three functionals has its own lattice, which is strained and held. Forces were brought under 0.025 eV/Å. The charges from −2 to +2 were tried. The screened hybrid is a single point on HSE06's structure. It is r²SCAN with a share of exact exchange that follows the sheet's calculated screening, from 6% at short range to 100% at long range. Spin–orbit coupling is only in the values that name it, which are single points with any moment along the normal. Each listed charge's lowest state in the main cell was tested by our DFT code's search for lower electronic states. A charged cell is corrected to a lone defect by our own form of the dielectric-slab correction (after Komsa and others, Phys. Rev. X 4, 031044), with r²SCAN+rVV10's static polarisabilities and the far atoms' potentials.", "lab_check_and_known_error": "This kind missed its lab check for levels, sites and ionisation energies, and passed it for the type of doping. The levels were measured by tunnelling in Mo and W dichalcogenides on substrates, while these sheets are free, and are themselves uncertain by 0.1 to 0.35 eV. With spin–orbit shifts added, HSE06's one-electron levels missed 21 measured depths by 0.30 eV on average (14% of the gap, against a mark of 10%), mostly by being shallower, and ordered 87% of clearly different pairs rightly. Its charge transition levels missed 12 by 0.29 eV (15%), the screened hybrid's by 0.27 (14%), and both ordered only 55% rightly. HSE06 had the measured type of doping in 24 of 26 cases, and the site, shape or spin in 10 of 14, some of them measured on thicker crystals, and two hosts' ionisation energies missed by 3% on average. Before doubtful measurements were set aside those were 25 of 29, 10 of 15 and, for three hosts, 6%. No formation energy was checked against a measurement. In r²SCAN+rVV10, and mostly in Mo and W dichalcogenides, a cell about twice as large moved formation energies and levels by 0.02 eV on average (under 1% of the mean energy or gap), though a shallow carrier's can move by 0.2. In that functional VASP repeated 49 formation energies to 0.02 eV on average (0.7% of their mean size), and 99 levels to under 0.01 eV (0.3% of the gap). In 59 cases from across this kind, a search with three times the starts found an HSE06 state that was over 0.1 eV lower (4% of a typical gap) at 10 of 195 charges, by up to 0.85 eV, though at none in a Mo or W dichalcogenide.", "definitions": "A defect counts as named while its guests stay near their sites and no other atom leaves its own by most of a bond. Other defects of the same atoms, such as swaps, weren't searched in full. Charge transition levels are thermodynamic, between the lowest shapes and spins found at each charge, and include the weakly screened energy of charging a sheet in vacuum. Of the band gaps, only the screened hybrid's and G₀W₀'s have that energy too, so a level just beyond another method's edge (a negative depth) can be inside a free sheet's gap. The screened hybrid's depths can be a few tenths of an eV too large, as its gap is mostly wider than G₀W₀'s and lacks spin–orbit coupling. A substrate or a dielectric would narrow the gap, and make donors and acceptors shallower. A carrier spreads over the cell if its mean weight on the outer half of the atoms is over 60% of that on all. A charge that is only such a carrier isn't counted, and a method that doesn't hold a charge has no value for its levels. A defect that is positive at mid-gap acts as a donor, and one that is negative as an acceptor, while a neutral one may still be a deep trap. There two charges are given where a level lies within 0.1 eV, and a neutral defect's spread carrier counts as given up. The screening length is 2π times the in-plane polarisability. One-electron levels are Kohn–Sham eigenvalues above that method's valence band, aligned by the far atoms with no charge correction. They're among the ten bands on either side of the last filled one, less those that spread over the cell. Without spin or spin–orbit coupling each holds two electrons. HSE06's solid reservoirs have r²SCAN+rVV10's cells, which are scaled to its own minimum unless they hold layers, chains or molecules. In a limit that is rich in one of the host's elements, the monolayer sets the other's, and no further compound is considered. A method in which the monolayer is unstable against its elements has no such limits. Heights count from the bent sheet, and nearest atoms are in Å from the defect's middle, with z along the normal. Moments are Hirshfeld's. A small v is a vacancy.", "notes": ["Au_ad(0) ended with other moments in r²SCAN+rVV10 with spin–orbit coupling than it started with.", "At the charge +2, r²SCAN+rVV10 didn't hold a further hole at the defect.", "In HSE06 the level to the charge -1 lies well inside the conduction band, and isn't listed.", "At the charge -2, r²SCAN+rVV10 didn't hold a further electron at the defect."], "host_values": {"lattice_constants_Å": {"HSE06": [3.285], "r²SCAN+rVV10": [3.297], "rev-vdW-DF2": [3.3]}, "bonds_in_HSE06_Å": {"W–S": [2.43]}, "band_gap_eV": {"HSE06": 1.38, "screened hybrid": 1.91, "r²SCAN+rVV10": 1.02, "rev-vdW-DF2": 1.01, "r²SCAN+rVV10 with spin–orbit coupling": 0.99}, "valence_band_from_the_vacuum_eV": {"HSE06": -5.89, "screened hybrid": -6.17, "r²SCAN+rVV10": -5.69, "rev-vdW-DF2": -5.74, "r²SCAN+rVV10 with spin–orbit coupling": -5.67}, "static_screening_length_in_r²SCAN+rVV10_Å": 41.2, "formation_energy_eV_per_formula_unit": {"HSE06": -2.58, "r²SCAN+rVV10": -2.39, "rev-vdW-DF2": -2.34}}, "formation_energy_when_neutral_eV": {"from fcc Au": {"HSE06": 2.51, "r²SCAN+rVV10": 2.84, "rev-vdW-DF2": 2.52}}, "energy_released_as_the_free_neutral_atom_joins_the_sheet_eV": {"HSE06": 0.4, "r²SCAN+rVV10": 0.98, "rev-vdW-DF2": 0.85}, "charge_with_the_Fermi_level_at_mid_gap": {"HSE06": "0", "screened hybrid": "0", "r²SCAN+rVV10": "0", "rev-vdW-DF2": "0"}, "charges_stable_within_the_gap": {"HSE06": [1, 0], "screened hybrid": [1, 0]}, "charge_transition_levels": [{"transition": "(+1/0)", "from_the_vacuum_eV": {"HSE06": -5.55, "screened hybrid": -5.63, "r²SCAN+rVV10": -5.6, "rev-vdW-DF2": -5.65, "r²SCAN+rVV10 with spin–orbit coupling": -5.62}, "above_the_valence_band_eV": {"HSE06": 0.34, "screened hybrid": 0.54, "r²SCAN+rVV10": 0.09, "rev-vdW-DF2": 0.08, "r²SCAN+rVV10 with spin–orbit coupling": 0.06}, "below_the_conduction_band_eV": {"HSE06": 1.04, "screened hybrid": 1.37, "r²SCAN+rVV10": 0.93, "rev-vdW-DF2": 0.92, "r²SCAN+rVV10 with spin–orbit coupling": 0.93}}], "agreement_of_the_methods": "HSE06, r²SCAN+rVV10 and rev-vdW-DF2 agree on the sign of the formation energy from the elements, and span 0.33 eV, or 12% of the largest. HSE06, screened hybrid, r²SCAN+rVV10 and rev-vdW-DF2 agree on its charge at mid-gap. From the vacuum, the 4 functionals' (+1/0) levels span 0.10 eV, or 7% of HSE06's gap.", "states": [{"charge": 1, "method": "HSE06", "net_spin_μB": 0, "structure": "One Au lies 2.18 Å beyond the sheet's outer plane of atoms, in line with a site of S along the normal, with 1 S at 2.26 Å.", "Bader_charges_e": ["Au +0.32"], "one_electron_levels_in_the_gap_eV": {"HSE06": ["0.81: empty, 61% on Au, 24% on S, 16% on W"], "r²SCAN+rVV10 with spin–orbit coupling": ["0.46 (×2): empty"]}, "charge_correction_eV": 0.88, "nearest_atoms": ["Au 0.00 0.00 3.71", "S -0.01 0.01 1.45", "S 1.64 -2.85 1.52", "S 3.30 0.01 1.52", "S -1.66 -2.85 1.53", "S 1.64 2.87 1.52", "S -3.31 0.01 1.52", "S -1.66 2.87 1.52"], "next_states_found": [{"higher_by_eV": {"HSE06": 0.11}, "net_spin_μB": 0, "structure": "One Au lies 1.89 Å beyond the sheet's outer plane of atoms, bridging two atoms, with 2 S at 2.46 and 2.56 Å."}]}, {"charge": 0, "method": "HSE06", "net_spin_μB": 1, "structure": "One Au lies 2.38 Å beyond the sheet's outer plane of atoms, in line with a site of S along the normal, with 1 S at 2.39 Å.", "largest_moments_μB": ["Au 0.70", "S 0.08"], "Bader_charges_e": ["Au -0.07"], "one_electron_levels_in_the_gap_eV": {"HSE06": ["0.82: up, filled, 63% on Au, 22% on S, 15% on W"], "r²SCAN+rVV10 with spin–orbit coupling": ["0.59: filled"]}, "nearest_atoms": ["Au 0.00 0.00 3.90", "S -0.02 -0.05 1.51", "S 1.63 2.80 1.52", "S -1.67 2.80 1.52", "S 3.27 -0.05 1.52", "S -3.31 -0.05 1.52", "S 1.62 -2.90 1.52", "S -1.66 -2.90 1.52"]}], "run_times": ["r²SCAN+rVV10 single point in our DFT code (48 atoms): 14 s on 4 vCPUs (AMD EPYC).", "r²SCAN+rVV10 rough relaxations of the search, up to eight in turn, in our DFT code, 17 runs (49 atoms): 46 to 8,475 s each on 4 vCPUs (AMD EPYC, Intel Xeon).", "relaxations with a learned potential, and not DFT (49 atoms): 3 s on one shared H100.", "relaxations with the learned potential PET-MAD, and not DFT (49 atoms): 90 s on 16 vCPUs (AMD EPYC).", "r²SCAN+rVV10 single point in our DFT code, 5 runs (108 to 109 atoms): 31 to 152 s each on 16 vCPUs (AMD EPYC, AMD EPYC 9755, Intel Xeon).", "r²SCAN+rVV10 relaxation in our DFT code, 9 runs (109 atoms): 60 to 443 s each on 16 vCPUs (AMD EPYC, Intel Xeon).", "HSE06 single point in our DFT code (108 atoms): 100 s on 16 vCPUs (AMD EPYC).", "HSE06 relaxation in our DFT code, 8 runs (109 atoms): 12 to 36 s each on one H100.", "HSE06 search for a lower electronic state in our DFT code, 3 runs (109 atoms): 38 to 135 s each on one H100.", "r²SCAN+rVV10 search for a lower electronic state in our DFT code, 3 runs (109 atoms): 168 to 1,365 s each on 16 vCPUs (AMD EPYC, AMD EPYC 9755, Intel Xeon).", "screened hybrid single point in our DFT code (108 atoms): 735 s on 16 vCPUs (AMD EPYC).", "screened hybrid single point with a search for a lower electronic state in our DFT code, 3 runs (109 atoms): 49 to 68 s each on one H100.", "rev-vdW-DF2 single point in our DFT code (108 atoms): 43 s on 16 vCPUs (Intel Xeon).", "rev-vdW-DF2 relaxation with a search for a lower electronic state in our DFT code, 3 runs (109 atoms): 88 to 222 s each on 16 vCPUs (AMD EPYC 9755, Intel Xeon).", "r²SCAN+rVV10 spin–orbit single point in our DFT code (108 atoms): 14 s on one H100.", "r²SCAN+rVV10 spin–orbit single point with a search for a lower electronic state in our DFT code, 3 runs (109 atoms): 19 to 29 s each on one H100."]}